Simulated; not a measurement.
{"formula": "TiTaWAl", "space_group": "P4mm", "property": "relaxed structure and formation energy", "method": {"name": "r²SCAN", "program": "dft", "known_error": "On alloys and other crystals with few anions or none in our tests, it missed measured formation enthalpies by 0.05 eV per atom and volumes by 1.5% on average. Its competing phases and elements may have used any of our builds. Put on one zero, their energies agreed within 0.13 meV per atom in nine of ten, but about one magnetic run in fifty ended in another state."}, "notes": ["A learned potential took the relaxation's first steps, and DFT finished it. No distortion of lower symmetry was looked for, except any that an order of spins or orbitals brings, so the crystal may be unstable against one.", "The values with spin–orbit coupling rest on a further run, with no atom moved. All the others leave it out.", "The hull is built from a list of measured and predicted phases of these elements, in the same method. Most of those were relaxed by a learned potential and then loosely by DFT, which in a few left the potential's cell as it was.", "In our tests the cohesive energies of 22 transition metals missed by 0.4 eV per atom on average, and a compound carries its elements' errors in proportion.", "The states at the Fermi level are averaged over about 0.1 eV.", "The formation energy is relative to ω-Ti (lower in r²SCAN than its usual form), bcc Ta, bcc W and fcc Al.", "Our list of phases has no other structure of this formula, so none was compared."], "values": {"formation_energy_eV_per_atom": -0.246, "energy_above_hull_meV_per_atom": 40, "cohesive_energy_eV_per_atom": 6.3, "band_gap_eV": 0.0, "states_at_fermi_level_per_eV_per_atom": 0.56, "unenhanced_sommerfeld_coefficient_mJ_per_K2_per_mol_of_atoms": 1.31, "density_g_per_cm3": 11.11, "volume_Å3_per_atom": 16.42, "magnetic_order": "none", "formation_energy_with_spin_orbit_eV_per_atom": -0.241, "band_gap_with_spin_orbit_eV": 0.0, "states_at_fermi_level_with_spin_orbit_per_eV_per_atom": 0.49, "dimensions_of_bonding": 3, "is_polar": true, "nearest_neighbours_Å": {"Ti–W": 2.74, "Ta–W": 2.75, "Ti–Al": 2.79}, "neighbours": {"Ti": "4 W at 2.74 Å, 4 Al at 2.79 Å, 2 Ta at 2.94 and 3.16 Å and 4 Ti at 3.28 Å", "Ta": "4 W at 2.75 Å, 4 Al at 2.82 Å, 2 Ti at 2.94 and 3.16 Å and 4 Ta at 3.28 Å", "W": "4 Ti at 2.74 Å, 4 Ta at 2.75 Å, 2 Al at 3.02 and 3.08 Å and 4 W at 3.28 Å", "Al": "4 Ti at 2.79 Å, 4 Ta at 2.82 Å, 2 W at 3.02 and 3.08 Å and 4 Al at 3.28 Å"}, "lowest_mixture_of_other_formulas": [{"formula": "TaW2", "space_group": "I4/mmm", "share_of_atoms": 0.375, "formation_energy_eV_per_atom": -0.119, "structure_is_from": "OQMD"}, {"formula": "TiTaAl", "space_group": "P6_3/mmc", "share_of_atoms": 0.375, "formation_energy_eV_per_atom": -0.349, "structure_is_by_analogy": true}, {"formula": "TiAl", "space_group": "P4/mmm", "share_of_atoms": 0.25, "formation_energy_eV_per_atom": -0.444, "structure_is_from": "the Materials Project"}], "energy_above_that_mixture_meV_per_atom": 40}, "structure": {"cell": {"a": 3.282, "c": 6.101}, "sites": [["Ti", "1a", 0, 0, 0], ["Ta", "1a", 0, 0, 0.4819], ["W", "1b", 0.5, 0.5, 0.2396], ["Al", "1b", 0.5, 0.5, 0.745]], "relaxed_in": "r²SCAN", "before_relaxation": {"source": "a calculated one from the Alexandria database", "space_group": "P4mm", "cell": {"a": 3.296, "c": 6.115}, "sites": [["Ti", "1a", 0, 0, 0], ["Ta", "1a", 0, 0, 0.4832], ["W", "1b", 0.5, 0.5, 0.2396], ["Al", "1b", 0.5, 0.5, 0.7466]]}}, "notes_on_the_results": {"notes": ["No lower state came from starting with parallel or opposed spins."]}, "run_times": {"relaxation_and_ground_state": ["The learned potential PET-MAD, first guess at the structure, which DFT may not use (4 atoms): 11 s on 4 vCPUs (AMD EPYC).", "r²SCAN single point, 10 runs: from 4 s (4 atoms, 128 k-points, spin-polarised) to 16 s (8 atoms, 256 k-points, spin-polarised, light settings) on 4 vCPUs (AMD EPYC), summing to 83 s.", "r²SCAN relaxation (4 atoms, 576 k-points, 4 steps): 6 s on 4 vCPUs (AMD EPYC).", "r²SCAN relaxation (4 atoms, 3,150 k-points, 5 steps): 12 s on 16 vCPUs (AMD EPYC).", "r²SCAN single point with band energies (4 atoms, 648 k-points, bands at 288 k-points): 13 s on 4 vCPUs (AMD EPYC).", "r²SCAN single point with density of states (4 atoms, 2,250 k-points): 11 s on 4 vCPUs (AMD EPYC).", "r²SCAN+SOC single point with density of states (4 atoms, 2,250 k-points): 16 s on 16 vCPUs (AMD EPYC).", "Together these used 16 vCPU-minutes."]}}